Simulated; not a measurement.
{"formula": "ZnNi4O8", "space_group": "R-3m", "property": "dielectric response", "method": {"name": "PBEsol+U (U = 6.2 eV on Ni) perturbation theory, at 0 K, in its magnetic order and averaged over that order's domains", "program": "dft", "known_error": "In our tests of PBEsol on magnetic insulators, nearly all with a U, the electronic permittivity was typically 17% above the measured one (17 crystals, whose mean errors ran from 5 to 40%), and the static one typically 15% off, mostly too high, and at worst by about 43% (19, many measured at room temperature)."}, "notes": ["The remaining notes are on the crystal's structure and ground state.", "In our tests on oxides of divalent Mn or Ni, the gap in r²SCAN with a U was mostly too narrow, by up to 1.8 eV.", "r²SCAN+U can choose the wrong magnetic order, or give one to a crystal that really has none."], "caution": "Some of these results are doubtful; see the notes after them.", "structure": {"cell": {"a": 5.654, "c": 14.815}, "sites": [["Zn", "3a", 0, 0, 0], ["Ni", "3b", 0, 0, 0.5], ["Ni", "9d", 0.5, 0, 0.5], ["O", "6c", 0, 0, 0.2305], ["O", "18h", 0.1539, 0.8461, 0.099]], "relaxed_in": "r²SCAN+U (U = 2.4 eV on Ni)", "starting_structure": "a calculated one from the Alexandria database"}, "values": {"static_permittivity": null, "electronic_permittivity": null, "ionic_permittivity": null, "refractive_index": null, "principal_refractive_indices": null, "birefringence": null, "reflectance_below_the_gap": null, "electronic_polarisability_Å3_per_formula_unit": null, "static_permittivity_tensor": null, "electronic_permittivity_tensor": null, "born_charges_e": null, "infrared_active_frequencies_cm-1": null, "permittivity_that_each_adds": null, "other_optical_frequencies_cm-1": null, "highest_polar_longitudinal_frequency_cm-1": null}, "ground_state": {"method": "r²SCAN+U", "program": "dft", "energy_above_hull_meV_per_atom": 89, "magnetic_order": "antiferromagnetic"}, "notes_on_the_results": {"notes": ["In r²SCAN+U the gap is under 0.3 eV, so the crystal was relaxed again in PBEsol+U, with a U of 6.2 eV on Ni. These results are for that crystal, and the structure that is given is the one from which it began. The new cell is 0.4% larger, and its gap on the k-mesh is 0.20 eV.", "The numbers that follow are only as calculated, and are too unsure to count as results. In PBEsol+U the least direct gap is only 0.20 eV, under our limit of 0.3 eV, below which the response to a field may not be converged.", "The k-mesh may be coarse for the vibrations. It wasn't refined further, since a small error in their forces would change the static permittivity by under 4%.", "Electronic permittivity ε∞, with the ions held: 9.41 in the plane of a and b and 4.55 along c, with a mean of 7.79. Well below the gap and above the vibrations, the mean gives a refractive index of 2.791, and the birefringence is 0.935, with the lower index for a field along c. The least direct gap is only 0.20 eV in PBEsol+U, whose gaps are usually too narrow, so the electronic permittivity and the figures that grow with it may be too large. In our tests r²SCAN's ε∞ was 7% above measurement in GaAs, but 29% in Cu₂O, whose band edge has d states.", "Born charges in e, as means over directions: Zn +2.45 (principal values +1.65, +1.65 and +4.05), Ni1 +2.06 (principal values +0.67, +2.75 and +2.75), Ni2 +2.51 (principal values +0.37, +2.11 and +5.06), O1 −1.53 (principal values −2.21, −2.21 and −0.17), O2 −1.50 (principal values −2.59, −1.05 and −0.86).", "Static permittivity, with the ions free and the cell held: 14.6 in the plane of a and b and 6.70 along c, with a mean of 11.9. Of the 4.16 that the ions add to the mean permittivity, 1.41 comes from the vibration at 554 cm⁻¹ (kinetic energy 67% O and 33% Ni), 0.94 from that at 114 cm⁻¹ (79% Zn and 14% Ni) and 0.54 from that at 538 cm⁻¹ (78% O and 22% Ni). The polar vibrations' mean frequency, weighted by what each adds and taken over inverse squares, is 209 cm⁻¹.", "Optical vibrations at Γ, without the longitudinal shift, run from 114 to 650 cm⁻¹, and number 36. The lowest optical vibration's kinetic energy is 79% Zn and 14% Ni, and the highest one's 63% O and 37% Ni. With the field that a long polar wave brings, the highest frequency in any direction is 661 cm⁻¹."]}, "run_times": {"this_property": ["PBEsol+U single point, 2 runs (26 atoms, 36 k-points, spin-polarised): 27 to 28 s each on 4 vCPUs (AMD EPYC).", "PBEsol+U single point, 2 runs (26 atoms, spin-polarised): 22 s (150 k-points) and 31 s (192 k-points) on 16 vCPUs (AMD EPYC).", "PBEsol+U search for the lowest filling of the orbitals (26 atoms, 12 k-points, spin-polarised, light settings): 46 s on 4 vCPUs (AMD EPYC).", "PBEsol+U relaxation (26 atoms, 72 k-points, spin-polarised, 6 steps): 31 s on 16 vCPUs (AMD EPYC).", "PBEsol+U single point with band energies, 3 runs (26 atoms, 150 k-points, spin-polarised): from 18 s (bands at 9 k-points) to 66 s (bands at 160 k-points) on 16 vCPUs (AMD EPYC), summing to 1.7 min.", "PBEsol+U DFPT Γ-point phonons, permittivity and Born charges with their ground state (26 atoms, 150 k-points, further k-points of its own for the field's response, spin-polarised): 32 min on 16 vCPUs (AMD EPYC).", "Together these used 9.5 vCPU-hours."]}}